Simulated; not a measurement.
{"formula": "AuIn2", "space_group": "Fm-3m", "property": "relaxed structure and ground state", "method": {"name": "revPBE", "program": "dft", "in_general": "The crystal is relaxed with density functional theory in a plane-wave PAW code, using revPBE, a GGA functional, with spin. DFT starts from a learned potential's guess (PET-MAD or PET-OMat) where that lies near the starting structure, and from the starting structure too where the guess goes far. A few collinear magnetic orders are tried wherever a moment survives, and the relaxation keeps the starting symmetry unless such an order lowers it. All this is at 0 K, for perfectly ordered crystals, without zero-point energy, spin–orbit coupling, a Hubbard U or long-range dispersion forces."}, "values": {"volume_Å3_per_atom": 25.67, "density_g_per_cm3": 9.2, "formation_energy_eV_per_atom": -0.24, "band_gap_eV": 0.0, "magnetic_order": "none"}, "structure": {"cell": {"a": 6.753}, "sites": [["Au", "4a", 0, 0, 0], ["In", "8c", 0.25, 0.25, 0.25]], "relaxed_in": "revPBE", "starting_structure": "a measured one from the Crystallography Open Database", "before_relaxation": {"space_group": "Fm-3m", "cell": {"a": 6.502}, "sites": [["Au", "4a", 0, 0, 0], ["In", "8c", 0.25, 0.25, 0.25]]}}, "measured": ["Measured at an unlisted temperature: a = 6.502 Å (Wyckoff, Crystal Structures, volume 1, 1963; COD 9009001). The relaxed volume is 12.0% larger."], "notes_on_the_results": {"notes": ["Relaxed AuIn₂: space group Fm-3m, 3 atoms in the primitive cell, 25.67 Å³ per atom, 9.20 g/cm³", "Neighbours: Au has 8 In at 2.92 Å [cube]. In has 4 Au at 2.92 Å and 6 In at 3.38 Å.", "Formation energy: −0.240 eV per atom, from fcc Au (space group Fm-3m) and tetragonal In (space group I4/mmm).", "Magnetism: no moments. No lower state came from starting with parallel spins.", "Band gap (revPBE): none, so it is a metal. The density of states at the Fermi level, averaged over about 0.1 eV, is 0.35 per eV per atom."]}, "run_times": {"this_calculation": ["revPBE single point, 4 runs (3 atoms): from 1 s (432 k-points, light settings) to 3 s (432 k-points, spin-polarised, light settings) on 4 vCPUs, summing to 8 s.", "revPBE relaxation, 2 runs (3 atoms): 5 s (8×8×8 k-mesh, 6 steps) and 8 s (14×14×14 k-mesh, 4 steps) on 4 vCPUs (AMD EPYC).", "revPBE single point with band energies (3 atoms, 8×8×8 k-mesh, bands at 108 k-points): 2 s on 4 vCPUs (AMD EPYC).", "Together these used 92 vCPU-seconds."]}}